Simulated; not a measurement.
{"formula": "C16H18CdN12O2S2", "space_group": "P-1", "property": "orbital make-up of the electronic states", "method": {"name": "r²SCAN+rVV10, with Löwdin's projections of the states", "program": "our DFT code", "known_error": "In our tests on 61 crystals, our DFT code and VASP agreed within 0.05 eV on a centre and 1 point on a share nine times in ten, but another choice of orbitals often changes a share by 10 to 60% of itself, and typically moves a centre by 0.1 eV, or by 0.3 for an early metal's d and 0.7 for a metal's p."}, "notes": ["Our DFT code projects the states on free atoms' orbitals, made orthogonal by Löwdin's method, and our own script averages over energy, so counts and shares are approximate.", "A shell's centre is the mean energy of the middle 80% of its filled states, over all its element's atoms, and its marks are the means around their 10% and 90% points. Its count includes its share of the bonds, so a formally empty shell has one too.", "In our tests against measurement (in arXiv:1505.05245 and arXiv:2007.11150), r²SCAN put the d states of Zn and Cd 1.6 to 3.2 eV too high.", "Energies are from the valence-band top, and states are counted down to −12 eV, or −17 for Cd 4d. A shell may have gaps between its marks, so its centre is a mean and needn't be a level. Weight in a distant band can pull a mark far out, and the centre too.", "The shares of the highest filled and the lowest empty state are means over any states that are degenerate with them. Those within 0.3 eV can differ, since a flatter band nearby can outweigh that state.", "The rest of the states lies in shells that aren't named, such as most elements' outer s, or in no orbital, as between the atoms. Most metals' empty p shells aren't projected on, so their neighbours' counts and shares take in part of that weight.", "The remaining notes are on the crystal's structure and ground state.", "In a crystal of molecules, the gap in r²SCAN+rVV10 was typically 35 to 45% narrower than by G₀W₀ in our tests."], "caution": "Some of these results are doubtful; see the notes after them.", "structure": {"cell": {"a": 7.255, "b": 7.486, "c": 11.144, "alpha": 106.61, "beta": 94.55, "gamma": 110.99}, "sites": [["Cd", "1a", 0, 0, 0], ["C", "2i", 0.1308, 0.9982, 0.2855], ["C", "2i", 0.1781, 0.644, 0.9042], ["C", "2i", 0.184, 0.8713, 0.5115], ["C", "2i", 0.2501, 0.8318, 0.6186], ["C", "2i", 0.2629, 0.3142, 0.4053], ["C", "2i", 0.2825, 0.0671, 0.5112], ["C", "2i", 0.4048, 0.9821, 0.7151], ["C", "2i", 0.4964, 0.1757, 0.7029], ["O", "2i", 0.3123, 0.2243, 0.9811], ["N", "2i", 0.112, 0.1073, 0.2158], ["N", "2i", 0.1173, 0.7448, 0.9783], ["N", "2i", 0.1948, 0.3078, 0.2914], ["N", "2i", 0.226, 0.1226, 0.4063], ["N", "2i", 0.3468, 0.6719, 0.2086], ["N", "2i", 0.432, 0.2164, 0.6011], ["H", "2i", 0.0629, 0.7561, 0.434], ["H", "2i", 0.0809, 0.835, 0.2524], ["H", "2i", 0.1784, 0.683, 0.6271], ["H", "2i", 0.3026, 0.3138, 0.9344], ["H", "2i", 0.278, 0.5397, 0.2261], ["H", "2i", 0.2872, 0.6947, 0.1323], ["H", "2i", 0.3356, 0.4487, 0.4884], ["H", "2i", 0.4196, 0.3105, 0.0563], ["H", "2i", 0.4559, 0.9544, 0.7994], ["S", "2i", 0.2676, 0.5048, 0.8054]], "relaxed_in": "r²SCAN+rVV10", "starting_structure": "a measured one from the Crystallography Open Database"}, "values": {"filled_shells": {"Cd 4d": {"electrons_per_atom": 10.0, "centre_eV": -7.01, "lower_mark_eV": -7.9, "upper_mark_eV": -4.9}, "C 2p": {"electrons_per_atom": 2.5, "centre_eV": -5.41, "lower_mark_eV": -9.9, "upper_mark_eV": -1.6}, "O 2p": {"electrons_per_atom": 5.0, "centre_eV": -5.02, "lower_mark_eV": -8.5, "upper_mark_eV": -2.3}, "N 2p": {"electrons_per_atom": 3.5, "centre_eV": -4.69, "lower_mark_eV": -9.6, "upper_mark_eV": -1.2}, "H 1s": {"electrons_per_atom": 0.6, "centre_eV": -7.14, "lower_mark_eV": -10.3, "upper_mark_eV": -4.4}, "S 3p": {"electrons_per_atom": 4.3, "centre_eV": -2.19, "lower_mark_eV": -6.1, "upper_mark_eV": -0.8}}, "shares_within_0.3_eV_of_the_valence_band_top_percent": {"C 2p": 50, "N 2p": 46, "S 3p": 2, "the rest": 1}, "shares_within_0.3_eV_of_the_conduction_band_bottom_percent": {"C 2p": 69, "N 2p": 25, "H 1s": 1, "the rest": 5}, "shares_of_the_highest_filled_state_percent": {"C 2p": 53, "N 2p": 44, "S 3p": 1, "the rest": 2}, "shares_of_the_lowest_empty_state_percent": {"C 2p": 68, "N 2p": 25, "H 1s": 1, "the rest": 5}}, "ground_state": {"method": "r²SCAN+rVV10", "program": "our DFT code", "energy_above_hull_meV_per_atom": 199, "magnetic_order": "none"}, "notes_on_the_results": {"notes": ["What a shell has below the lowest energy that is counted, as in the 2s bands of N, O and F, is left out, so its count can be short. That limit may run through a band here, so the marks and centres of H 1s may depend on it.", "The remaining notes are on the crystal's structure and ground state.", "Its volume ends 6% smaller than in the measured structure from which it began. The calculation leaves out thermal and zero-point expansion."]}, "run_times": {"this_property": ["Our DFT code, r²SCAN+rVV10 single point with density of states (51 atoms, 48 k-points, 486-point k-mesh for the density of states): 1.9 min on 16 vCPUs (AMD EPYC)."]}}